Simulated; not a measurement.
{"formula": "NaFe3(PO4)3", "space_group": "C2/c", "property": "refractive index and optical absorption", "method": {"name": "r²SCAN+U by independent particles, moved to HSE06's gap, without excitons, local fields, phonons or spin–orbit coupling", "program": "dft", "known_error": "We have no test on magnets, and in our tests on 54 other crystals with direct gaps over 1.2 eV, it missed the refractive index measured below the gap by 3% on average."}, "notes": ["In a magnet one shift for all transitions is crude, and those within an ion's own shell, which colour many such crystals, are missing.", "The onsets share the error of HSE06's gap. In our tests on 44 magnetic insulators of 3d metals, HSE06 missed the measured gap, mostly an edge of absorption, by 0.7 eV on average, and was usually too wide.", "The remaining notes are on the crystal's structure and ground state.", "In our tests on oxides, the gap in r²SCAN with a U missed measured ones by 0.5 eV on average, and was about as often too wide as too narrow.", "r²SCAN+U can choose the wrong magnetic order, or give one to a crystal that really has none."], "caution": "Some of these results are doubtful; see the notes after them.", "structure": {"cell": {"a": 11.592, "b": 12.354, "c": 6.477, "beta": 113.94}, "sites": [["Na", "4e", 0, 0.0008, 0.25], ["Fe", "4e", 0, 0.7152, 0.25], ["Fe", "8f", 0.2156, 0.1621, 0.6182], ["P", "4e", 0, 0.3125, 0.25], ["P", "8f", 0.2258, 0.1115, 0.1103], ["O", "8f", 0.0379, 0.2385, 0.4675], ["O", "8f", 0.1109, 0.3813, 0.2667], ["O", "8f", 0.1355, 0.3902, 0.851], ["O", "8f", 0.165, 0.0002, 0.1008], ["O", "8f", 0.1464, 0.1662, 0.8766], ["O", "8f", 0.2112, 0.1788, 0.2989]], "relaxed_in": "r²SCAN+U (U = 2.5 eV on Fe)", "starting_structure": "a measured one from the Crystallography Open Database"}, "values": {"refractive_index_at_long_wavelengths": 2.08, "electronic_permittivity": 4.33, "refractive_index_at_589_nm": 1.7, "refractive_index_at_589_nm_by_polarisation": {"at 7° from b": 1.52, "at 12° from c": 1.64, "nearly perpendicular to the bc plane": 1.92}, "birefringence_at_long_wavelengths": 0.386, "birefringence_at_589_nm": 0.4, "abbe_number": null, "onset_of_direct_absorption_at_1_per_μm_eV": 1.23, "onset_above_band_gap_eV": 0.01, "onset_of_direct_absorption_at_10_per_μm_eV": 1.23, "direct_absorption_at_589_nm_per_μm": 0.085, "efficiency_of_an_ideal_solar_cell_0.5_μm_thick_by_direct_absorption_percent": 14.5}, "ground_state": {"method": "r²SCAN+U", "program": "dft", "energy_above_hull_meV_per_atom": 36, "magnetic_order": "antiferromagnetic"}, "notes_on_the_results": {"notes": ["Every transition is moved up by 0.60 eV, which makes the least direct gap 1.23 eV, as in HSE06. That is also its band gap.", "The transition across r²SCAN+U's least direct gap is weak: its Kane energy 2|p|²/m is 0.08 eV, as a mean over polarisations. No transition at that point up to 3.0 eV higher has a mean Kane energy of 1 eV. But absorption is strong just above that gap, so the transition across the least direct gap doesn't describe the edge.", "Some polarisation reaches 1 per μm at 1.23 eV, and at 1.52 eV all of them do, a spread of 0.29 eV. The first polarisation lies at 6° from b and the last nearly perpendicular to the bc plane, 89° apart.", "Up to 8 eV, the mean ε₂, smoothed by 0.1 eV, has peaks of 7.4 at 1.3 eV, 1.4 at 4.0 eV and 1.7 at 5.6 eV.", "Light of 589 nm lies above the direct gap, so the index there is the real part of a complex one, which we haven't tested and which can change fast with the wavelength. The mean index rises by 0.2478 from 656 to 486 nm, for an Abbe number of 2.8, which doesn't count, since the crystal absorbs at or near those wavelengths.", "Sunlight (AM1.5G) offers 38.7 mA/cm² above the band gap of 1.23 eV, of which a film 500 nm thick on a mirror, with no reflection at its front, absorbs 17.3. With only the radiative loss of a perfect absorber with that gap, a film's efficiency would be 14.5%.", "The remaining notes are on the crystal's structure and ground state.", "An atom of Fe has a shortest bond of 1.94 Å, against 2.12 in the starting structure."]}, "run_times": {"this_property": ["HSE06 single point with band energies (76 atoms, 6 k-points, bands at 6 k-points, spin-polarised): 2.6 min on 32 vCPUs (Intel Xeon).", "r²SCAN+U single point with independent-particle optics (76 atoms, 48 k-points, 12-point k-mesh for the optics, 544 bands, k·p interpolation between the k-points, spin-polarised): 4.3 min on 16 vCPUs (AMD EPYC).", "r²SCAN+U single point with independent-particle optics (76 atoms, 48 k-points, 1 k-point for the optics, 152 empty bands, spin-polarised): 7.4 min on 16 vCPUs (AMD EPYC).", "Together these used 4.5 vCPU-hours."]}}